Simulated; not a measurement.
{"formula": "Ba7H12I2", "space_group": "P-6", "property": "band gap", "method": {"name": "HSE06, without phonons or spin–orbit coupling, but for the values that name the coupling", "program": "dft"}, "notes": ["HSE06's band edges were sought on its k-mesh, at points where the ground state's bands lie at or near their edges, and where its own levels pointed to a narrower gap. So a place that symmetry doesn't fix is usually taken from those bands, and is only rough.", "The change that spin–orbit coupling makes to the gap is from HSE06 made self-consistent with it.", "Coordinates of k are in the reciprocal axes of the conventional cell."], "values": {"band_gap_eV": 4.09, "gap_type": "indirect", "valence_top_at": "Γ", "conduction_bottom_at": "near k = (0.31, 0.31, 0.31)", "least_direct_gap_eV": 4.19, "least_direct_gap_at": "M", "band_gap_with_spin_orbit_eV": 3.97, "least_direct_gap_with_spin_orbit_eV": 4.1}, "structure": {"cell": {"a": 10.816, "c": 4.413}, "sites": [["Ba", "1a", 0, 0, 0], ["Ba", "3j", 0.4015, 0.0897, 0], ["Ba", "3k", 0.0998, 0.7149, 0.5], ["H", "3j", 0.1278, 0.2731, 0], ["H", "3j", 0.4237, 0.3582, 0], ["H", "3k", 0.0538, 0.441, 0.5], ["H", "3k", 0.2096, 0.0958, 0.5], ["I", "1c", "1/3", "2/3", 0], ["I", "1f", "2/3", "1/3", 0.5]], "relaxed_in": "r²SCAN", "starting_structure": "a calculated one from the Alexandria database"}, "ground_state": {"method": "r²SCAN", "program": "dft", "energy_above_hull_meV_per_atom": 5, "band_gap_eV": 3.56, "band_gap_with_spin_orbit_eV": 3.46, "magnetic_order": "none"}, "notes_on_the_results": {"on_the_method": {"known_error": "In our tests on ten ionic halides to which it gave 4 to 6 eV, HSE06 was 1.1 to 2.6 eV narrower than the measured band gap."}}, "run_times": {"this_property": ["HSE06 single point with band energies, 2 runs (21 atoms): 22 s (16 k-points, bands at 1 k-point) and 59 s (20 k-points, bands at 4 k-points) on 16 vCPUs (Intel Xeon).", "HSE06+SOC single point with band energies (21 atoms, 16 k-points, bands at 1 k-point): 57 s on 32 vCPUs (AMD EPYC).", "Together these used 52 vCPU-minutes."]}}